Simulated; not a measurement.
{"formula": "Ta6Co16Ge7", "space_group": "Fm-3m", "property": "electric field gradients and quadrupole couplings", "method": {"name": "r²SCAN", "program": "dft", "known_error": "In our tests on 74 crystals, none a known magnet or with a U, 83 quadrupole couplings lay typically 10% from the measured ones, but small ones can be far off, and in four salts with nearly degenerate d orbitals Fe's Mössbauer splittings were mostly 1.6 to 3 times too large."}, "notes": ["The gradients are for atoms at rest. Vzz is the tensor's principal value of largest size. A coupling is the size of eQVzz/h, for the isotope's tabulated quadrupole moment Q (Stone, IAEA, INDC(NDS)-0833, 2021). A site's number counts its element's sites in the structure's order.", "Spin–orbit coupling is left out, which can move the gradients at and beside Ta. In our tests it moved some heavy elements' by next to nothing, and Bi's in Bi₂Se₃ by over half.", "The gradients are those of the magnetic state, whose order, uneven filling of the orbitals or slight distortion can give a site a gradient or an asymmetry that the structure's symmetry forbids. Where it makes a site's atoms differ, the largest is given. An NQR line leaves out the hyperfine field of that order, which would split it.", "The remaining notes are on the crystal's structure and ground state.", "r²SCAN puts the magnetic metals Cr, Fe and Co too low in energy beside many of their compounds, so one that has been made can seem unstable, most of all where that element is among its competing phases.", "r²SCAN can give a metal moments that are too large, or that the real one lacks, and can choose the wrong order."], "caution": "Some of these results are doubtful; see the notes after them.", "values": {"sites": {"Ta": {"Vzz_1e21_V_per_m2": 5.88, "asymmetry": 0.0, "isotope": "181Ta", "quadrupole_coupling_size_MHz": 451, "highest_NQR_line_MHz": 96.7}, "Co1": {"Vzz_1e21_V_per_m2": -0.09, "asymmetry": 0.0, "Vzz_axis": "along ⟨111⟩ (towards a neighbouring Ge)", "isotope": "59Co", "quadrupole_coupling_size_MHz": 0.899, "highest_NQR_line_MHz": 0.193}, "Co2": {"Vzz_1e21_V_per_m2": 0.37, "asymmetry": 0.0, "Vzz_axis": "along ⟨111⟩", "isotope": "59Co", "quadrupole_coupling_size_MHz": 3.74, "highest_NQR_line_MHz": 0.802}, "Ge1": {"Vzz_1e21_V_per_m2": 0.0}, "Ge2": {"Vzz_1e21_V_per_m2": -8.26, "asymmetry": 0.41, "isotope": "73Ge", "quadrupole_coupling_size_MHz": 39.1, "highest_NQR_line_MHz": 6.43}}}, "structure": {"cell": {"a": 11.321}, "sites": [["Ta", "24e", 0.2997, 0, 0], ["Co", "32f", 0.1188, 0.1188, 0.1188], ["Co", "32f", 0.3299, 0.3299, 0.3299], ["Ge", "4a", 0, 0, 0], ["Ge", "24d", 0, 0.25, 0.25]], "relaxed_in": "r²SCAN", "starting_structure": "a calculated one from the Materials Project"}, "ground_state": {"method": "r²SCAN", "program": "dft", "energy_above_hull_meV_per_atom": 94, "magnetic_order": "antiferromagnetic"}, "notes_on_the_results": {"notes": ["At Co1, a coarser mesh of k-points changes the gradient by 6%.", "By Löwdin's projections, Co1's d orbitals hold 7.91 electrons, and dxy + dx²−y² − (dxz + dyz)/2 − dz² is +0.04, with z along the axis of Vzz; Co2's d orbitals hold 7.89 electrons, and dxy + dx²−y² − (dxz + dyz)/2 − dz² is +0.02, with z along the axis of Vzz. These counts move charge from anions to cations, so they compare only between sites with like neighbours, and to about 0.03 electron. A positive imbalance makes Vzz more positive, but uneven p orbitals, which aren't counted, often outweigh it.", "At Ta and Ge2, a coarser mesh of k-points may change the gradient by up to a quarter, or by 0.04 × 10²¹ V/m² where it is small."]}, "run_times": {"this_property": ["r²SCAN single point with electric field gradients, 2 runs (29 atoms, spin-polarised): 82 s (5×5×5 k-mesh) and 2.5 min (7×7×7 k-mesh) on 16 vCPUs (AMD EPYC).", "r²SCAN single point (29 atoms, 6×6×6 k-mesh, spin-polarised): 89 s on 16 vCPUs (AMD EPYC).", "Together these used 85 vCPU-minutes."]}}